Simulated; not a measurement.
{"formula": "Ba2Ge5N8", "space_group": "Pmn2_1", "property": "Seebeck coefficient against doping and temperature", "of": {"carriers": "holes"}, "method": {"name": "Boltzmann equation at a constant relaxation time, on r²SCAN's bands with spin–orbit coupling", "program": "The DFT code and BoltzTraP2 26.3.1", "known_error": "In our only tests with gaps over 1 eV in r²SCAN, on three oxides and TiCoSb, whose gaps reach 2.2 eV, it fell short of all 14 measured coefficients, typically by a third. Our checks add no k-points between the lines that a note describes, so a value can occasionally be off by several times what they show, above all where many bands cross near an edge, as in a supercell."}, "notes": ["Each mass is that of one parabolic band with as many holes and the same conductivity or Seebeck coefficient.", "While one sign of carrier conducts, the coefficient depends on how the relaxation time changes with energy, and not on its length. The second set of values has scattering in proportion to the density of states, which in doped crystals missed measurements by more, nearly always falling short, and sometimes had the wrong sign.", "The highest power factor is sought among the dopings of 10¹⁷ to 10²¹ per cm³ that give the coefficient the carriers' own sign, and leave the Fermi level within 0.5 eV of the gap.", "Doping only moves the Fermi level in the static crystal's bands, which is crude at 10²¹ per cm³. Phonon drag and polarons are left out, and whether the crystal can be so doped or so heated isn't calculated.", "The remaining notes are on the crystal's structure and ground state.", "The gap in r²SCAN is typically 20 to 30% too narrow, by our tests."], "caution": "Some of these results are doubtful; see the notes after them.", "structure": {"cell": {"a": 6.069, "b": 7.225, "c": 9.898}, "sites": [["Ba", "2a", 0, 0.1204, 0], ["Ba", "2a", 0, 0.1376, 0.3655], ["Ge", "2a", 0, 0.5821, 0.907], ["Ge", "2a", 0, 0.6001, 0.4687], ["Ge", "2a", 0, 0.9463, 0.6901], ["Ge", "4b", 0.2472, 0.6671, 0.1862], ["N", "2a", 0, 0.4135, 0.5964], ["N", "2a", 0, 0.5679, 0.0975], ["N", "2a", 0, 0.8162, 0.8509], ["N", "2a", 0, 0.8343, 0.5243], ["N", "4b", 0.2464, 0.9156, 0.1975], ["N", "4b", 0.2479, 0.5538, 0.358]], "relaxed_in": "r²SCAN", "starting_structure": "a guess, made by putting other elements into another crystal's structure, and relaxing or resizing it with learned potentials"}, "values": {"net_doping_per_cm3": [1e+18, 1e+19, 1e+20, 1e+21], "seebeck_coefficient_microvolt_per_K": {"300 K": [697, 499, 300, 97], "600 K": [739, 541, 342, 139], "900 K": [767, 568, 370, 169]}, "seebeck_coefficient_with_scattering_by_density_of_states_microvolt_per_K": {"300 K": [707, 509, 311, 109], "600 K": [738, 539, 340, 129], "900 K": [754, 555, 356, 150]}, "seebeck_coefficient_by_axis_microvolt_per_K": {"a": {"300 K": [698, 499, 300, 96], "600 K": [736, 537, 338, 134], "900 K": [760, 562, 363, 161]}, "b": {"300 K": [687, 489, 291, 114], "600 K": [807, 609, 412, 233], "900 K": [855, 657, 459, 262]}, "c": {"300 K": [667, 469, 272, 136], "600 K": [843, 645, 450, 274], "900 K": [878, 680, 482, 279]}}, "conductivity_over_relaxation_time_1e18_per_ohm_m_s": {"300 K": [0.018, 0.18, 1.8, 16], "600 K": [0.015, 0.15, 1.5, 14], "900 K": [0.012, 0.12, 1.2, 11]}, "conductivity_over_relaxation_time_by_axis_1e18_per_ohm_m_s": {"a": {"300 K": [0.052, 0.52, 5.1, 48], "600 K": [0.044, 0.44, 4.3, 39], "900 K": [0.035, 0.35, 3.5, 31]}, "b": {"300 K": [0.0011, 0.011, 0.11, 0.88], "600 K": [0.0011, 0.011, 0.11, 1.2], "900 K": [0.0014, 0.014, 0.14, 1.5]}, "c": {"300 K": [0.00056, 0.0056, 0.053, 0.36], "600 K": [0.00064, 0.0064, 0.064, 0.74], "900 K": [0.00089, 0.0089, 0.09, 1.0]}}, "fermi_level_below_the_valence_band_top_eV": {"300 K": [-0.16, -0.1, -0.04, 0.05], "600 K": [-0.36, -0.24, -0.12, 0.03], "900 K": [-0.57, -0.39, -0.21, -0.01]}, "conductivity_mass_in_electron_masses": {"300 K": [1.6, 1.6, 1.6, 1.7], "600 K": [1.9, 1.9, 1.9, 2.1], "900 K": [2.3, 2.3, 2.3, 2.5]}, "seebeck_mass_in_electron_masses": {"300 K": [4.9, 4.8, 4.7, 3.5], "600 K": [3.4, 3.3, 3.3, 2.7], "900 K": [2.8, 2.8, 2.7, 2.4]}, "highest_power_factor_over_relaxation_time_1e10_W_per_m_K2_s": {"300 K": 22, "600 K": 29, "900 K": 32}, "doping_at_that_power_factor_per_cm3": {"300 K": 4e+20, "600 K": 6e+20, "900 K": 8e+20}, "seebeck_coefficient_at_that_power_factor_microvolt_per_K": {"300 K": 183, "600 K": 187, "900 K": 193}, "gap_of_these_bands_eV": 2.55}, "ground_state": {"method": "r²SCAN", "program": "dft", "energy_above_hull_meV_per_atom": 0, "magnetic_order": "none"}, "notes_on_the_results": {"notes": ["The bands have a gap of 2.55 eV, against a gap of 2.55 eV without spin–orbit coupling.", "Within 0.3 eV of their top, the valence bands have maxima at the zone-boundary point k = (0, 0, 0.5) (one valley, shared by 2 bands), at a point near k = (0, 0.3, 0) (2 valleys, 0.13 eV lower) and at the zone-boundary point k = (0.5, 0, 0) (one valley, 0.25 eV lower). Here k is in the reciprocal axes of the conventional cell. Valleys with a barrier of under 15 meV between them count as one. Where two bands cross, the interpolation can make the crossing look like a valley.", "The sums count the calculated bands' states within 1.2 eV of the band edges, with BoltzTraP2's limit on the Fermi function's argument (fd._FD_XMAX) set to 60. For the second set, our script finds the mean squared velocity at each energy in bins of 0.005 meV, on up to eight randomly shifted k-meshes.", "BoltzTraP2 interpolated the bands from 337 k-points that symmetry leaves distinct, and misses further points near the edges by about 1 meV. The crystal's lattice planes lie up to 9.9 Å apart, so each k-point near a band edge was put on a line of 12 across the zone, at right angles to those planes. As a check, the sums were repeated with lines of half as many, and with a Fourier series that is smoother from one line to the next, each time with other random shifts. That changes the given tables of Seebeck coefficients and conductivities by 2% or less, with a coefficient's size taken as at least 86 μV/K and at most 500.", "The values without an axis are for grains of all orientations side by side. It can conduct under 5% as well along b and along c as it does at best, so the coefficient there is of little use."]}, "run_times": {"this_property": ["r²SCAN+SOC single point with band energies, 4 runs (30 atoms, 24 k-points): from 3.2 min (bands at 24 k-points) to 6.5 min (bands at 79 k-points) on 16 vCPUs (Intel Xeon), summing to 20 min.", "r²SCAN+SOC single point with band energies (30 atoms, 24 k-points, bands at 111 k-points): 9.0 min on 16 vCPUs (Intel Xeon).", "BoltzTraP2, band interpolation and Boltzmann transport, 3 runs (30 atoms, 32 bands): from 20 s (337 irreducible k-points) to 24 s (268 irreducible k-points) on 4 vCPUs (AMD EPYC), summing to 66 s.", "BoltzTraP2, band interpolation and search for valleys (30 atoms, 32 bands, 232 irreducible k-points): 2 s on 4 vCPUs (Intel Xeon).", "Together these used 7.9 vCPU-hours."]}}